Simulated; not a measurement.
{"material": "amorphous Si₈₅Y₁₅ oxynitride with 63% N", "family": "silicate glasses and oxynitrides", "design": {"base": "Si", "second": "Y", "second_percent": 15, "third": null, "third_percent": 0, "fourth": null, "fourth_percent": 0, "nitrogen": 63}, "nominal_atomic_percent": {"N": 37.43, "O": 21.98, "Si": 34.5, "Y": 6.09}, "method": "One cell of this glass, which learned potentials quenched from the melt and DFT then relaxed. One cell's values scatter about the glass's. Springs kept the hot anions from pairing. So fast a quench leaves more disorder than a real glass has, and the composition may really crystallise or unmix. VASP then calculated the cells in r²SCAN+rVV10 at one k-point, without spin. A cell counts as relaxed if no force is over 0.15 eV/Å. A learned potential proposes how the ions follow a strain or a field, and directions in which it slides are pinned. That can leave one cell's modulus a fifth too high. The moduli are Voigt's averages, an upper bound. Neighbours are counted within 1.32 times the cation's usual distance to its three nearest anions, and their means are over the cations. The mean bond length averages each kind of bond's median. The formation energy is from the elements' crystals and molecules, whose runs had their own cutoff and k-meshes, with no correction. The electrons' responses are plain r²SCAN's. The spectrum is of independent electrons on a finer mesh, with the empty bands raised by HSE06's shift. Tauc's line is fitted where α is 30,000 to 200,000 per cm, and no gap is given where it ends well below the cells' lowest transitions. The index is at 633 nm, from ε∞ in a finite field, with that spectrum's dispersion.", "check_against_measurements": {"summary": "Against measurements on dense films and bulk glasses of oxides and oxynitrides, this method's mean error, and its root-mean-square error in a change, were: density 1% low and 5% (45 cases); Young's modulus 18% low and 21% (29 cases); index 1% high and 3% (34 cases); dielectric constant κ 3% low and 37% (76 cases); Tauc gap 13% low and 23% (31 cases, and 1 with no value). Over amorphous materials of all sorts, they were 1% high and 2% for 50 bond lengths, and 1% high and 13% for 53 coordination numbers. No formation energy or thermal conductivity was compared.", "properties": {"density": {"bar": "met", "least_change_taken_as_resolved": "12%"}, "Young's modulus": {"bar": "missed, with an error in a change of 21% (23% among films), against a bar of 11% and 64% for predicting no change", "least_change_taken_as_resolved": "26%"}, "refractive index": {"bar": "missed, with an error in a change of 4.1% among films, against a bar of 3.5% and 19% for predicting no change", "least_change_taken_as_resolved": "7%"}, "dielectric constant κ": {"bar": "missed, with an error in a change of 37% (45% among films), against a bar of 15% and 90% for predicting no change", "least_change_taken_as_resolved": "45%"}, "Tauc gap": {"bar": "missed, with an error in a change of 23%, against a bar of 9% and 39% for predicting no change", "least_change_taken_as_resolved": "26%"}, "mean bond length": {"bar": "missed, with an error in a change of 2.7% among films, against a bar of 2% and 22% for predicting no change", "least_change_taken_as_resolved": "4%"}, "mean coordination number": {"bar": "missed, with an error in a change of 13% (15% among films), against a bar of 10% and 69% for predicting no change", "least_change_taken_as_resolved": "17%"}}}, "atoms_in_the_cell": {"N": 38, "O": 22, "Si": 35, "Y": 6}, "density_g_per_cm3": 3.215, "youngs_modulus_gpa": 162.46, "mean_coordination": 4.244, "mean_bond_length_angstrom": 1.841, "formation_energy_ev_per_atom": -1.814, "bulk_modulus_gpa": 121.347, "shear_modulus_gpa": 63.617, "failures": [], "structure_from_the_learned_potential": {"cubic_cell_side_angstrom": 10.731, "positions_angstrom": {"N": [[2.666, 5.786, 8.431], [2.175, 0.223, 9.633], [9.761, 1.36, 0.247], [7.563, 10.045, 6.437], [9.444, 2.398, 7.827], [9.913, 4.378, 6.054], [5.555, 2.84, 5.922], [5.229, 9.382, 4.983], [5.267, 4.164, 0.247], [4.094, 10.302, 7.665], [2.849, 9.643, 5.325], [3.647, 1.994, 1.063], [9.791, 5.858, 1.544], [7.92, 8.548, 4.047], [1.142, 3.892, 8.104], [5.437, 5.17, 4.866], [3.401, 7.808, 3.309], [2.013, 2.284, 3.376], [9.655, 9.199, 8.186], [5.51, 5.256, 7.845], [8.646, 5.409, 3.839], [4.018, 3.151, 8.702], [8.606, 3.375, 1.932], [4.531, 6.852, 0.977], [9.419, 4.057, 10.184], [7.114, 7.686, 8.031], [0.025, 6.525, 7.645], [6.887, 3.012, 8.806], [3.07, 8.85, 0.527], [1.838, 8.489, 8.205], [3.844, 0.02, 3.018], [5.581, 2.967, 2.937], [4.498, 7.691, 9.068], [9.492, 10.543, 2.597], [10.198, 7.647, 3.489], [1.146, 5.171, 3.492], [6.834, 0.647, 4.334], [4.17, 7.468, 6.677]], "O": [[0.201, 9.642, 0.148], [7.316, 10.366, 8.92], [7.723, 3.234, 4.762], [0.584, 0.277, 4.624], [5.879, 9.109, 0.077], [3.275, 4.369, 2.247], [0.996, 2.384, 5.998], [1.5, 7.048, 1.621], [1.628, 0.234, 1.592], [8.777, 6.89, 5.972], [3.345, 4.368, 6.349], [0.715, 5.829, 10.167], [9.073, 6.859, 9.926], [8.403, 9.728, 0.423], [6.393, 0.85, 0.382], [1.314, 0.069, 7.17], [8.383, 5.224, 8.073], [6.967, 5.712, 1.834], [10.096, 2.664, 4.066], [6.632, 6.085, 10.074], [0.362, 8.691, 5.968], [0.648, 3.429, 1.333]], "Si": [[9.853, 2.966, 0.813], [0.746, 1.891, 4.459], [1.829, 10.018, 0.288], [4.491, 3.338, 1.612], [3.053, 7.541, 1.694], [1.26, 10.007, 5.692], [9.336, 9.093, 3.279], [8.416, 5.031, 2.179], [9.926, 5.658, 10.638], [3.794, 9.321, 3.879], [5.045, 4.417, 6.37], [7.014, 10.224, 10.518], [0.352, 6.395, 2.59], [9.477, 5.768, 6.868], [7.783, 6.527, 9.061], [3.121, 7.36, 8.144], [8.49, 3.463, 8.865], [2.493, 10.141, 8.19], [9.754, 10.546, 0.948], [2.83, 1.107, 2.252], [9.193, 3.95, 4.559], [6.088, 3.656, 4.405], [4.56, 8.209, 10.641], [8.777, 7.037, 4.36], [0.032, 3.202, 7.015], [1.029, 5.542, 8.626], [2.88, 4.131, 7.939], [7.974, 9.251, 7.831], [5.487, 3.957, 9.159], [0.185, 8.256, 7.567], [1.687, 3.844, 2.554], [5.788, 5.719, 0.713], [6.925, 9.784, 4.908], [5.486, 7.019, 7.841], [4.197, 9.204, 6.35]], "Y": [[7.386, 1.51, 2.352], [4.647, 1.097, 4.779], [4.35, 1.227, 9.826], [10.49, 0.5, 8.943], [3.325, 5.896, 4.457], [7.415, 1.609, 6.55]]}}, "structure_relaxed_by_dft": {"cubic_cell_side_angstrom": 10.744, "positions_angstrom": {"N": [[2.662, 5.794, 8.431], [2.156, 0.218, 9.647], [9.758, 1.375, 0.261], [7.544, 10.055, 6.448], [9.46, 2.391, 7.854], [9.913, 4.369, 6.062], [5.568, 2.836, 5.93], [5.227, 9.414, 4.983], [5.261, 4.179, 0.257], [4.082, 10.316, 7.686], [2.837, 9.641, 5.334], [3.641, 1.994, 1.067], [9.808, 5.874, 1.55], [7.931, 8.552, 4.048], [1.143, 3.894, 8.107], [5.44, 5.173, 4.874], [3.405, 7.804, 3.321], [1.999, 2.281, 3.37], [9.666, 9.193, 8.184], [5.51, 5.262, 7.855], [8.649, 5.418, 3.851], [4.027, 3.164, 8.707], [8.637, 3.397, 1.949], [4.548, 6.874, 0.983], [9.433, 4.072, 10.2], [7.12, 7.7, 8.05], [0.031, 6.519, 7.636], [6.898, 3.018, 8.826], [3.065, 8.855, 0.525], [1.836, 8.492, 8.203], [3.823, 10.742, 2.998], [5.579, 2.942, 2.952], [4.497, 7.694, 9.084], [9.547, 10.549, 2.622], [10.215, 7.643, 3.504], [1.146, 5.172, 3.493], [6.893, 0.63, 4.301], [4.189, 7.489, 6.689]], "O": [[0.184, 9.655, 0.148], [7.378, 10.394, 8.934], [7.726, 3.231, 4.745], [0.579, 0.275, 4.639], [5.888, 9.131, 0.047], [3.291, 4.364, 2.275], [0.991, 2.385, 6.004], [1.508, 7.056, 1.626], [1.612, 0.232, 1.584], [8.777, 6.894, 5.985], [3.353, 4.377, 6.35], [0.716, 5.843, 10.175], [9.082, 6.879, 9.945], [8.392, 9.776, 0.468], [6.387, 0.873, 0.355], [1.292, 0.053, 7.188], [8.395, 5.238, 8.089], [6.976, 5.722, 1.839], [10.097, 2.648, 4.081], [6.635, 6.086, 10.08], [0.348, 8.692, 5.966], [0.666, 3.436, 1.322]], "Si": [[9.872, 2.986, 0.817], [0.746, 1.888, 4.465], [1.819, 10.023, 0.287], [4.497, 3.335, 1.616], [3.064, 7.55, 1.7], [1.253, 10.011, 5.7], [9.351, 9.087, 3.27], [8.432, 5.052, 2.189], [9.941, 5.678, 10.655], [3.781, 9.327, 3.886], [5.062, 4.417, 6.384], [7.021, 10.253, 10.52], [0.355, 6.403, 2.596], [9.482, 5.765, 6.873], [7.794, 6.543, 9.078], [3.124, 7.366, 8.148], [8.504, 3.458, 8.891], [2.482, 10.145, 8.206], [9.771, 10.572, 0.973], [2.813, 1.104, 2.249], [9.198, 3.949, 4.557], [6.105, 3.672, 4.407], [4.565, 8.221, 10.65], [8.784, 7.045, 4.371], [0.027, 3.2, 7.026], [1.029, 5.546, 8.636], [2.881, 4.142, 7.946], [7.988, 9.255, 7.83], [5.499, 3.972, 9.171], [0.184, 8.249, 7.565], [1.691, 3.846, 2.559], [5.798, 5.733, 0.717], [6.94, 9.785, 4.904], [5.497, 7.027, 7.856], [4.197, 9.232, 6.356]], "Y": [[7.433, 1.509, 2.331], [4.735, 1.124, 4.679], [4.343, 1.232, 9.823], [10.471, 0.476, 8.957], [3.315, 5.888, 4.47], [7.429, 1.611, 6.578]]}}, "run_times": ["melt and quench on the learned potential PET-MAD-S 1.6 (with VASP's single points, to correct its pressure), 6 runs (101 atoms): 4,649 to 5,017 s each on 4 vCPUs (Intel Xeon).", "r²SCAN+rVV10 relaxation in VASP, 6 runs (101 atoms): 337 to 1,490 s each on 16 vCPUs (AMD EPYC, Intel Xeon).", "r²SCAN response to a field in VASP, 4 runs (101 atoms): 1,224 to 1,727 s each on 16 vCPUs (AMD EPYC).", "r²SCAN+rVV10 force constants in VASP, 4 runs (101 atoms): 470 to 532 s each on 16 vCPUs (AMD EPYC).", "r²SCAN+rVV10 elastic constants in VASP, 6 runs (101 atoms): 651 to 1,500 s each on 16 vCPUs (AMD EPYC, Intel Xeon).", "HSE06 levels in VASP, 4 runs (101 atoms): 130 to 212 s each on 16 vCPUs (AMD EPYC, Intel Xeon).", "r²SCAN optical spectrum in VASP, 4 runs (101 atoms): 468 to 763 s each on 16 vCPUs (AMD EPYC)."]}